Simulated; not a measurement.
{"formula": "LiSm2IrO6", "space_group": "P2_1/c", "property": "band gap and magnetic moments under pressure", "method": {"name": "r²SCAN, from cells of slightly less and more volume with the shape and atoms relaxed, at 0 K", "program": "our DFT code", "known_error": "In our tests of r²SCAN on nine mostly stiff crystals without moments, the gap's dE/d ln V was on average 1.0 eV from the measured one and its dE/dP 7 meV per GPa, though a soft crystal's error per GPa can be many times that, and those tests say nothing of a magnet's slopes; none of those tests used our PAW files with 4f in the core."}, "notes": ["With 4f held in the core, the band edges are those of the other electrons, and the real crystal may have a 4f level between them.", "The slopes leave out spin–orbit coupling, which can change them.", "The remaining notes are on the crystal's structure and ground state.", "Sm is calculated as trivalent, with its 4f electrons held in the core, so their moment and levels are left out. Its PAW file is pslibrary's, regenerated with an added f projector that was set by agreement with VASP.", "Sm's empty 4f level may really lie below the conduction band, and narrow the gap.", "The ground state's values with spin–orbit coupling are our DFT code's without it, plus the changes that VASP finds in r²SCAN, since our DFT code can't add it with our PAW files that hold 4f electrons in the core.", "The magnetic orders were compared without spin–orbit coupling, which is strong on Ir, and can change which is lowest.", "r²SCAN can choose the wrong magnetic order, or give one to a crystal that really has none."], "caution": "Some of these results are doubtful; see the notes after them.", "structure": {"cell": {"a": 5.336, "b": 5.72, "c": 9.215, "beta": 123.4}, "sites": [["Li", "2a", 0, 0, 0], ["Sm", "4e", 0.2269, 0.0755, 0.7453], ["Ir", "2d", 0.5, 0, 0.5], ["O", "4e", 0.1437, 0.1869, 0.4481], ["O", "4e", 0.2755, 0.7132, 0.4477], ["O", "4e", 0.3517, 0.032, 0.2503]], "relaxed_in": "r²SCAN", "starting_structure": "a measured one from the Crystallography Open Database"}, "values": {"gap_slope_with_pressure_meV_per_GPa": -3.5, "gap_slope_with_log_volume_eV": 0.45, "least_direct_gap_slope_with_log_volume_eV": 0.45, "log_moment_slope_with_log_volume": 0.23, "hydrostatic_bulk_modulus_GPa": 131}, "ground_state": {"method": "r²SCAN", "program": "our DFT code", "energy_above_hull_meV_per_atom": 0, "band_gap_eV": 0.32, "band_gap_with_spin_orbit_eV": 0.35, "magnetic_order_without_4f_moments": "antiferromagnetic"}, "notes_on_the_results": {"notes": ["With 1% less and more volume (steps of 0.01 in ln V), and the shape and atoms relaxed, in the same magnetic order, the pressure changes by +1.34 and −1.28 GPa, which is a bulk modulus of 131 GPa. Each 1% of volume changes a by 0.38%, b by 0.37% and c by 0.31%, and the angles too.", "The r²SCAN gap changes by −4 meV when squeezed and by +5 meV when stretched, so dE/d ln V is 0.45 eV and dE/dP is −3.5 meV per GPa.", "The gap stays direct, so the least direct gap has nearly the same slope.", "The integral of the spin density's size, which is 0.20 μB per atom, changes by −0.24% when squeezed and by +0.23% when stretched, so d ln m/d ln V is 0.23.", "A slope of under 1 eV in the volume is within the method's error, so even its sign is unsure.", "The remaining notes are on the crystal's structure and ground state.", "The ground state's band edges weren't searched for again with spin–orbit coupling, so its gap with that may be too wide.", "Without a U, the gap in r²SCAN of a compound with moments on an open d shell can be several times too narrow.", "By the formula's charges, its Ir has four 5d electrons, and in an octahedron spin–orbit coupling usually leaves such an ion with no moment (J = 0). So the real crystal may well have no moments on Ir, and no order of them. In our tests K₂OsBr₆ and Ba₂YIrO₆ kept their moments even with the coupling, though both are really non-magnetic (Warzanowski et al., doi:10.1103/PhysRevB.108.125120, 2023; and Hammerath et al., arXiv:1707.06027, 2017)."]}, "run_times": {"this_property": ["Our DFT code, r²SCAN relaxation in a fixed cell, 9 runs (40 atoms, 84 k-points, spin-polarised): from 56 s (1 step) to 3.8 min (6 steps) on 16 vCPUs (AMD EPYC), summing to 20 min.", "Our DFT code, r²SCAN single point with band energies, 3 runs (40 atoms, 84 k-points, spin-polarised): from 80 s to 97 s (both of those: bands at 36 k-points) on 16 vCPUs (AMD EPYC), summing to 4.5 min.", "Together these used 6.7 vCPU-hours."]}}